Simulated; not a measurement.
{"formula": "Sb2TeS2", "space_group": "R-3m", "property": "refractive index and optical absorption", "method": {"name": "r²SCAN+rVV10 by independent particles, moved to HSE06's gap, without excitons, local fields, phonons or spin–orbit coupling", "program": "dft", "known_error": "In our tests on 54 crystals with direct gaps over 1.2 eV, it missed the refractive index measured below the gap by 3% on average, while Abbe numbers were about a quarter too high, and absorption near the edge was often only half the measured."}, "notes": ["Local fields would lower the index and the absorption most for light polarised perpendicular to its layers. In our tests on four layered semiconductors, that index less the one within the layers was 0.2 to 0.6 too high, so a large birefringence may be half the real one, and a small one many times too small or of the wrong sign.", "The onsets share the error of HSE06's gap. In our tests on 150 semiconductors to which it gave 1 to 4 eV, HSE06 missed the measured gap by 0.3 eV on average, and was up to about 1 eV too narrow in ionic ones.", "Coordinates of k are in the reciprocal axes of the conventional cell.", "The remaining notes are on the crystal's structure and ground state.", "Without spin–orbit coupling, a narrow gap in r²SCAN+rVV10 of a compound of Sb, Te, Hg or Tl can be too wide as well as too narrow.", "With spin–orbit coupling a gap in r²SCAN+rVV10 is usually too narrow, so it needn't be nearer the real one than the gap without."], "caution": "Some of these results are doubtful; see the notes after them.", "values": {"refractive_index_at_long_wavelengths": 4.66, "electronic_permittivity": 21.7, "refractive_index_at_589_nm": 6.17, "refractive_index_at_589_nm_by_polarisation": {"across c": 6.63, "along c": 5.22}, "birefringence_at_long_wavelengths": 0.328, "birefringence_at_589_nm": 1.403, "abbe_number": null, "onset_of_direct_absorption_at_1_per_μm_eV": 1.29, "onset_above_band_gap_eV": 0.1, "onset_of_direct_absorption_at_10_per_μm_eV": 1.58, "direct_absorption_at_589_nm_per_μm": 61, "efficiency_of_an_ideal_solar_cell_0.5_μm_thick_by_direct_absorption_percent": 29.5}, "structure": {"cell": {"a": 4.026, "c": 28.829}, "sites": [["Sb", "6c", 0, 0, 0.4063], ["Te", "3a", 0, 0, 0], ["S", "6c", 0, 0, 0.2137]], "relaxed_in": "r²SCAN+rVV10", "starting_structure": "a calculated one from the Alexandria database"}, "ground_state": {"method": "r²SCAN+rVV10", "program": "dft", "energy_above_hull_meV_per_atom": 109, "magnetic_order": "none"}, "notes_on_the_results": {"notes": ["Every transition is moved up by 0.30 eV, which makes the least direct gap 1.27 eV, as in HSE06. The band gap in HSE06 is 1.19 eV, and without phonons nothing is absorbed between the two.", "The transition across r²SCAN+rVV10's least direct gap, at a point near k = (0, 0.13, 1.25), is allowed: its Kane energy 2|p|²/m is 1.32 eV, as a mean over polarisations (0.79 across c and 2.4 along c).", "The polarisations' onsets lie close together: their spread, from where one reaches 1 per μm to where all do, is 0.06 eV.", "Up to 8 eV, the mean ε₂, smoothed, has a peak of 43 at 2.7 eV.", "Light of 589 nm lies above the direct gap, so the index there is the real part of a complex one, which we haven't tested and which can change fast with the wavelength. The mean index doesn't rise from 656 nm to 486, where it is 6.28 and 5.43, so it has no Abbe number.", "Sunlight (AM1.5G) offers 40.4 mA/cm² above the band gap of 1.19 eV, of which a film 500 nm thick on a mirror, with no reflection at its front, absorbs 35.8 by direct transitions. With only the radiative loss of a perfect absorber with that gap, a film's efficiency would be 29.5%.", "Spin–orbit coupling, which is left out, narrows the least direct gap by 0.12 eV, and may move the onsets by as much.", "The remaining notes are on the crystal's structure and ground state.", "Another structure of this formula, one built by analogy with a form of Sb₂TeSe₂, in space group R3m, lies 65 meV per atom below the crystal."]}, "run_times": {"this_property": ["HSE06 single point with band energies (5 atoms, 121 k-points, bands at 8 k-points): 17 s on 16 vCPUs (AMD EPYC).", "r²SCAN+rVV10 single point with independent-particle optics, 2 runs (5 atoms, 121 k-points): 12 s (1 k-point for the optics, 9 empty bands) and 41 s (25 empty bands) on 4 vCPUs (AMD EPYC).", "Together these used 8.1 vCPU-minutes."]}}